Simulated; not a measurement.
{"formula": "GaAlSb2", "space_group": "I-42d", "property": "point defect", "of": {"defect": "Mg on Al's site"}, "method": {"name": "r²SCAN+rVV10 supercell at one k-point, searched from several starting structures in PBEsol, corrected for its size, and set against HSE06's band edges", "program": "VASP 6.6.1, with our DFT code for the band edges and the permittivity, and pydefect 0.10.1 for the correction", "known_error": "Twenty-four acceptors' levels were 0.26 eV from measured ones on average, and mostly too deep; formation energies were 0.5 eV off for Schottky and Frenkel pairs, nearly all in halides, and a like calculation of neutral oxygen vacancies was 0.8 eV off."}, "notes": ["Charges from +1 to −1 were calculated, in a supercell of 48 atoms whose images lie 11.5 Å apart. There, at one mean-value k-point, away from Γ, VASP relaxed six defect structures with PBEsol, and then, with r²SCAN+rVV10, the best at each charge that the defect held. A relaxation stops, often at its first step in the second functional, once it is predicted to gain under 4 meV more in the first or 8 meV in the second, and that gain is counted. One that runs out of steps may have up to 50 meV left. The size correction (after Kumagai and Oba) uses a static permittivity of 13.4 to 13.5 by axis.", "Only the nearest neighbours are listed, so longer bonds may be left out.", "The remaining notes are on the crystal's structure and ground state.", "Without spin–orbit coupling, a narrow gap in r²SCAN+rVV10 of a compound of Sb, Te, Hg or Tl can be too wide as well as too narrow.", "With spin–orbit coupling a gap in r²SCAN+rVV10 is usually too narrow, so it needn't be nearer the real one than the gap without."], "structure": {"cell": {"a": 6.141, "c": 12.228}, "sites": [["Ga", "4a", 0, 0, 0], ["Al", "4b", 0, 0, 0.5], ["Sb", "8d", 0.2476, 0.25, 0.125]], "relaxed_in": "r²SCAN+rVV10", "starting_structure": "a calculated one from the Alexandria database"}, "values": {"host_band_gap_eV": 1.42, "stable_charges": [0, -1], "transition_levels": [{"charges": "0/-1", "above_valence_band_eV": 0.02, "below_conduction_band_eV": 1.39, "kind": "shallow acceptor"}], "formation_energy_with_fermi_level_at_valence_band_top_eV": {"0": 0.86, "-1": 0.88}, "formation_energy_with_fermi_level_in_mid_gap_eV": 0.18, "growth_for_these_energies": {"favours_the_defect": "most", "chemical_potentials_from_elements_at_0_K_eV": {"Mg": -0.82, "Al": -0.47}, "in_equilibrium_with": ["elemental Sb", "solid GaSb from the Materials Project", "solid Mg₃Sb₂ from the Materials Project"]}}, "ground_state": {"method": "r²SCAN+rVV10", "program": "our DFT code", "energy_above_hull_meV_per_atom": 3, "magnetic_order": "none"}, "notes_on_the_results": {"notes": ["Aligned by the mean electrostatic potential, HSE06's valence-band top lies 0.17 eV below r²SCAN+rVV10's, and its conduction-band bottom 0.16 eV above r²SCAN+rVV10's, whose gap is 1.08 eV with the supercell's settings. These values leave out spin–orbit coupling, which narrows the ground state's gap by 0.21 eV. Unless it is said below, a deep level stays put while those edges move, so its depth changes by that edge's shift.", "The level (0/−1) is shallow: no deeper state of its hole was found by a search that began in PBEsol, and a hydrogen-like model with a calculated band mass of 0.32 free-electron masses binds it by roughly 0.024 eV.", "At a charge of −1, it has 4 Sb at 2.74 Å, where Al had 4 Sb at 2.66 Å.", "These energies put the crystal 3 meV per atom above its competing phases of other formulas, which is within the functional's error, so it is taken as level with them, which narrows the chemical potentials' range or fixes them.", "With the Fermi level less than 0.53 eV below the conduction-band bottom its energy is below zero, so it would form until it had pushed the Fermi level back."]}, "run_times": {"this_property": ["Our DFT code, r²SCAN single point, 2 runs (8 atoms): 7 s (36 k-points) and 7 s (200 k-points) on 4 vCPUs (AMD EPYC).", "Our DFT code, r²SCAN single point with band energies, 3 runs (8 atoms): from 7 s (75 k-points, bands at 4 k-points) to 10 s (36 k-points, bands at 49 k-points) on 4 vCPUs (AMD EPYC), summing to 25 s.", "Our DFT code, HSE06 single point with band energies (8 atoms, 75 k-points, bands at 5 k-points): 89 s on 16 vCPUs (AMD EPYC).", "Our DFT code, r²SCAN DFPT Γ-point phonons, permittivity and Born charges with their ground state (8 atoms, 5×5×5 k-mesh, 9×9×9 k-mesh for the density and further k-points of its own for the field's response): 80 s on 16 vCPUs (AMD EPYC).", "pydefect, finite-size charge corrections, 5 runs: 2 to 3 s each on 4 vCPUs, summing to 11 s.", "Its runs, timed or not, include those on the perfect crystal, and any on an element, but not those behind its hull of competing phases."]}}